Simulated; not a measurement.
{"guest": "P", "face": "δ-Ni₂Si(100)", "about": "P in place of Si, from the face inwards. That bears on whether it gathers at the face of a growing film of Ni2Si, or is buried in it. The face was cut from the crystal with a = 5.02, b = 3.71, c = 7.04 Å, with Ni outermost.", "method": "Plane-wave PAW DFT in VASP 6.6.1, with its usual datasets at 450 eV. rev-vdW-DF2 made the structures, from the proposals of the learned potential PET-MAD. RPBE, BEEF-vdW and r²SCAN+rVV10 are single points on those, with all lengths scaled to each one's own lattice. The face is an ideal one, in a small cell with no other defect, and energies are electronic unless they say otherwise. The slab is Ni40Si20, 11.9 Å thick with its lowest 24 atoms held, in a cell of 0.52 nm² by 25.6 Å. Its k-mesh is 3×3 for structures and 4×5 shifted for energies, which are extrapolated from a Gaussian smearing of 0.2 eV, and have a dipole correction. The slab's runs have no spin, and each state was tested for a magnet from one start in rev-vdW-DF2. As the clean slab relaxed, an atom moved by 0.44 Å from the ideal cut. Against rev-vdW-DF2's, lengths are +1.2% in RPBE, +0.7% in BEEF-vdW, -0.9% in r²SCAN+rVV10. The guest is counted from PH3 less 3/2 H2, in the gas, and the atom that it replaces from solid Si, which needn't be in equilibrium with this compound.", "search": "One Si atom was replaced in each of 3 of its planes. At each site, PET-MAD relaxed 32 starts up to 1.5 Å off the site, and DFT the lowest one or two that stayed within 2.4 Å of it and left the other atoms on theirs. Any structure in which whole planes of the film had slid was set aside, even if lower, since these values are for the unfaulted film. The guest may be lower between the atoms, on top of the face, or where a neighbour has filled the site, none of which is sought here, and nor is any barrier.", "known_errors": ["Our check against measurements, mostly quoted ones, had only lone atoms in pure metals, with no halogen and only two on a lattice site. It added the interstitials' zero-point energies. For the deepest H's energy against the enthalpy of solution in the bulk, in 14 cases (H), rev-vdW-DF2 was off by a mean 0.11 eV (24% of their mean size), and by 21% in the changes between them, which met our mark. The first figure is 42% in RPBE, 52% in BEEF-vdW and 23% in r²SCAN+rVV10. For the face's state against the deepest, beside the enthalpy of segregation, in 15 cases (C, S, Si and H), rev-vdW-DF2 was off by a mean 0.29 eV (23% of their mean size), and by 56% in the changes between them, which missed our mark. The first figure is 25% in RPBE, 25% in BEEF-vdW and 30% in r²SCAN+rVV10. Those on a lattice site were off by 0.70 eV (50%) and 0.75 eV (79%), against measurements that we had marked beforehand as weak.", "In random samples, the differences between a case's states and tops moved by a mean 0.01 eV (1% of their mean size) and at most 0.10 eV, in 174 cases, with two more k-points each way in rev-vdW-DF2. Lone atoms' formation energies then moved by a mean 0.01 eV (1% of their mean size) and at most 0.14 eV, in 171 cases. The Bader charges' grid wasn't tested.", "Our DFT code, a second code with its own datasets, differed on the energies between states and tops by a mean 0.02 eV (1% of their mean size) and at most 0.14 eV, in 122 cases, and in r²SCAN+rVV10 by a mean 0.02 eV (1% of their mean size) and at most 0.15 eV, in 122 cases. It didn't repeat the formation energies.", "On lattice sites, a larger slab moved those differences in rev-vdW-DF2 by a mean 0.11 eV (13% of their mean size) and at most 0.53 eV, in 18 cases, and the formation energies by a mean 0.09 eV (5% of their mean size) and at most 0.59 eV, in 20 cases.", "Between the atoms, a larger slab moved those differences in rev-vdW-DF2 by a mean 0.08 eV (4% of their mean size) and at most 0.37 eV, in 9 cases, and the formation energies by a mean 0.05 eV (4% of their mean size) and at most 0.20 eV, in 9 cases.", "With three times the starts, on the same potential, 1 of 119 states and 1 of 15 tops were new or over 0.05 eV lower."], "sites": [{"site_under_the_outermost_atoms_Å": 0.6, "the_guest_lies": "in the site", "formation_energy_eV": {"rev-vdW-DF2": -0.79, "RPBE": -0.33, "BEEF-vdW": -0.62, "r²SCAN+rVV10": -0.82, "range": "0.49 eV, 77% of their mean size", "signs": "agree"}, "energy_over_that_at_3.5_Å_eV": {"rev-vdW-DF2": -0.76, "RPBE": -0.79, "BEEF-vdW": -0.78, "r²SCAN+rVV10": -0.92, "range": "0.16 eV, 20% of their mean size", "signs": "agree"}, "in_rev-vdW-DF2": {"move_off_the_site_Å": 0.56, "height_over_the_clean_face's_outermost_atoms_Å": -0.08, "nearest_neighbours_Å": {"Ni": [2.18, 2.18, 2.24, 2.24, 2.31]}, "bader_charge_e": -0.25, "largest_move_of_a_film_atom_Å": 0.23, "it_and_its_neighbours_Å": "P 0.00 0.00 -0.08; Ni -1.82 1.20 0.01; Ni -0.04 -2.18 0.02; Ni 2.01 -0.80 -0.67; Ni 0.48 2.11 -0.67; Ni -1.76 -0.93 -1.24"}}, {"site_under_the_outermost_atoms_Å": 3.1, "the_guest_lies": "in the site", "formation_energy_eV": {"rev-vdW-DF2": -0.1, "RPBE": 0.4, "BEEF-vdW": 0.1, "r²SCAN+rVV10": 0.03, "range": "0.50 eV, 317% of their mean size", "signs": "differ"}, "energy_over_that_at_3.5_Å_eV": {"rev-vdW-DF2": -0.07, "RPBE": -0.06, "BEEF-vdW": -0.06, "r²SCAN+rVV10": -0.08, "range": "0.02 eV, of values near zero", "signs": "agree"}, "in_rev-vdW-DF2": {"move_off_the_site_Å": 0.09, "height_over_the_clean_face's_outermost_atoms_Å": -3.02, "nearest_neighbours_Å": {"Ni": [2.27, 2.27, 2.28, 2.28, 2.29, 2.29, 2.31, 2.38, 2.73, 2.74]}, "bader_charge_e": -0.2, "largest_move_of_a_film_atom_Å": 0.1, "it_and_its_neighbours_Å": "P 0.00 0.00 -3.02; Ni -0.13 -2.14 -3.75; Ni -1.84 1.10 -3.75; Ni -1.93 -1.02 -2.38; Ni 2.02 1.06 -2.97; Ni -0.19 1.97 -1.88; Ni 1.52 -1.27 -1.88; Ni -0.22 -0.12 -5.31; Ni -0.31 -0.16 -0.67; Ni 2.12 -1.02 -4.41; Ni 0.36 2.32 -4.41"}}, {"site_under_the_outermost_atoms_Å": 3.5, "the_guest_lies": "in the site", "formation_energy_eV": {"rev-vdW-DF2": -0.03, "RPBE": 0.46, "BEEF-vdW": 0.16, "r²SCAN+rVV10": 0.11, "range": "0.49 eV, 258% of their mean size", "signs": "too near zero to tell"}, "in_rev-vdW-DF2": {"move_off_the_site_Å": 0.14, "height_over_the_clean_face's_outermost_atoms_Å": -3.4, "nearest_neighbours_Å": {"Ni": [2.18, 2.24, 2.29, 2.29, 2.34, 2.34, 2.44, 2.45, 2.45]}, "bader_charge_e": -0.23, "largest_move_of_a_film_atom_Å": 0.17, "it_and_its_neighbours_Å": "P 0.00 0.00 -3.40; Ni -0.39 -0.21 -1.27; Ni 1.96 1.03 -3.76; Ni -0.29 -2.23 -2.94; Ni -2.00 1.01 -2.94; Ni -0.38 1.81 -4.82; Ni 1.28 -1.34 -4.82; Ni -1.97 -1.04 -4.39; Ni 1.94 -1.10 -2.37; Ni 0.18 2.22 -2.37"}}], "doubts": ["Some of these results are doubtful; see the notes after them."], "notes_on_the_results": {"doubts": ["The clean slab may be a magnet, as its test with spin gave no usable energy."]}, "run_times": ["rev-vdW-DF2 single points on a crystal at several volumes in VASP, 2 runs (2 to 12 atoms): 395 to 1,033 s each on 16 vCPUs (AMD EPYC).", "RPBE single points on a crystal at several volumes in VASP, 2 runs (2 to 12 atoms): 23 to 621 s each on 16 vCPUs (AMD EPYC).", "BEEF-vdW single points on a crystal at several volumes in VASP, 2 runs (2 to 12 atoms): 395 to 1,097 s each on 16 vCPUs (AMD EPYC).", "r²SCAN+rVV10 single points on a crystal at several volumes in VASP, 2 runs (2 to 12 atoms): 367 to 1,146 s each on 16 vCPUs (AMD EPYC).", "a search with the learned potential PET-MAD, 4 runs (60 atoms): 56 to 63 s each on 16 vCPUs (AMD EPYC).", "rev-vdW-DF2 relaxation of a slab in VASP, with the learned potential PET-MAD choosing the steps, 5 runs (60 atoms): 646 to 1,276 s each on 16 vCPUs (AMD EPYC, Intel Xeon).", "rev-vdW-DF2 single point on a slab in VASP, with Bader's charges by critic2, 4 runs (60 atoms): 460 to 717 s each on 16 vCPUs (AMD EPYC, Intel Xeon).", "RPBE, BEEF-vdW and r²SCAN+rVV10 single points on a slab in VASP, 4 runs (60 atoms): 1,962 to 6,855 s each on 16 vCPUs (AMD EPYC, Intel Xeon).", "rev-vdW-DF2 test for spin in VASP, 4 runs (60 atoms): 5,848 to 6,741 s each on 16 vCPUs (AMD EPYC, Intel Xeon).", "rev-vdW-DF2 relaxation of a molecule, and its single points in four functionals, in VASP, 2 runs (2 to 4 atoms): 132 to 197 s each on 16 vCPUs (AMD EPYC)."]}